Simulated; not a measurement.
{"formula": "CuAuAl2", "space_group": "Pmm2", "property": "Bader charges", "method": {"name": "r²SCAN, with Bader's analysis of the density", "program": "our DFT code", "known_error": "In our tests on over 100 crystals, our DFT code's and VASP's mean charges of an element differed by 0.01 e in the median, and by about 0.3 e at most, in perchlorates, where our DFT code's match a calculation with all the electrons."}, "notes": ["Sites are numbered by element in the order of the structure's list, and are given only where an element's atoms differ by 0.05 e or more.", "A Bader charge is not an oxidation state: in a salt it's usually smaller, and in an alloy it also counts how the atoms share the space.", "Our own script averages the atoms' charges, and gives any maximum of the density on a bond between two like atoms of a non-metal or metalloid to those atoms.", "Electrons between the atoms, as in an electride, count as an atom's unless the density has a maximum there.", "The values leave out spin–orbit coupling."], "structure": {"cell": {"a": 3.085, "b": 3.679, "c": 5.242}, "sites": [["Cu", "1a", 0, 0, 0], ["Au", "1d", 0.5, 0.5, 0.294], ["Al", "1a", 0, 0, 0.5158], ["Al", "1d", 0.5, 0.5, 0.8031]], "relaxed_in": "r²SCAN", "starting_structure": "a calculated one from the Alexandria database"}, "values": {"mean_charges_e": {"Cu": -0.96, "Au": -2.07, "Al": 1.52}, "charges_of_unlike_sites_e": {"Al1": 1.58, "Al2": 1.45}, "mean_basin_volumes_Å3": {"Cu": 17.2, "Au": 25.6, "Al": 8.4}}, "ground_state": {"method": "r²SCAN", "program": "our DFT code", "energy_above_hull_meV_per_atom": 135, "magnetic_order": "none"}, "run_times": {"this_property": ["Our DFT code, r²SCAN single point with Bader charges (4 atoms, 3,510 k-points): 33 s on 4 vCPUs (Intel Xeon)."]}}